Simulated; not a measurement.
{"formula": "Ag3NbCl2F6", "space_group": "C2/m", "property": "relaxed structure and formation energy", "method": {"name": "r²SCAN", "program": "dft", "known_error": "On oxides and halides in our tests, it missed measured formation enthalpies by 0.07 eV per atom and volumes by 1% on average. Its competing phases and elements may have used any of our builds. Put on one zero, their energies agreed within 0.13 meV per atom in nine of ten, but about one magnetic run in fifty ended in another state."}, "notes": ["The hull is built from a list of measured and predicted phases of these elements, in the same method. Most of those were relaxed by a learned potential and then loosely by DFT, which in a few left the potential's cell as it was.", "In our tests the cohesive energies of 22 transition metals missed by 0.4 eV per atom on average, and a compound carries its elements' errors in proportion.", "A label such as Ag1 counts that element's sites, in the structure's order.", "The formation energy is relative to fcc Ag, bcc Nb, Cl₂ molecules and F₂ molecules.", "Our list of phases has no other structure of this formula, so none was compared.", "r²SCAN puts Cu's and Ag's filled d levels too high, so such a compound's gap is typically 1 to 2 eV too narrow, and can close."], "values": {"formation_energy_eV_per_atom": -2.102, "energy_above_hull_meV_per_atom": 19, "cohesive_energy_eV_per_atom": 4.01, "band_gap_eV": 2.43, "gap_is_direct": false, "least_direct_gap_eV": 2.51, "density_g_per_cm3": 4.54, "volume_Å3_per_atom": 18.33, "magnetic_order": "none", "dimensions_of_bonding": 3, "is_polar": false, "nearest_neighbours_Å": {"Nb–F": 1.9, "Ag–Cl": 2.46}, "neighbours": {"Ag1": "2 Cl at 2.54 Å and 4 F at 2.62 Å", "Ag2": "2 Cl at 2.46 Å (180° apart) and 4 F (2 at 2.74 and 2 at 2.85 Å)", "Nb": "6 F (2 at 1.90 and 4 at 1.91 Å) [NbF₆ octahedron]", "Cl": "3 Ag (2 at 2.46 and 1 at 2.54 Å)", "F1": "1 Nb at 1.90 Å and 2 Ag at 2.74 Å", "F2": "1 Nb at 1.91 Å and 2 Ag at 2.62 and 2.85 Å"}, "shortest_distances_of_other_pairs_Å": {"Ag–Ag": 3.51, "Ag–Nb": 3.82}, "lowest_mixture_of_other_formulas": [{"formula": "AgNbF6", "space_group": "P4_2/mcm", "share_of_atoms": 0.667, "formation_energy_eV_per_atom": -2.86, "structure_is_from": "the Materials Project"}, {"formula": "AgCl", "space_group": "Fm-3m", "share_of_atoms": 0.333, "formation_energy_eV_per_atom": -0.642, "structure_is_from": "the Materials Project"}], "energy_above_that_mixture_meV_per_atom": 19}, "structure": {"cell": {"a": 13.576, "b": 7.018, "c": 4.622, "beta": 92.31}, "sites": [["Ag", "2a", 0, 0, 0], ["Ag", "4f", 0.25, 0.25, 0.5], ["Nb", "2d", 0, 0.5, 0.5], ["Cl", "4i", 0.1794, 0, 0.1818], ["F", "4i", 0.3871, 0, 0.7312], ["F", "8j", 0.0609, 0.3052, 0.7331]], "relaxed_in": "r²SCAN", "before_relaxation": {"source": "a calculated one from the Alexandria database", "space_group": "C2/m", "cell": {"a": 14.046, "b": 7.263, "c": 4.939, "beta": 98.16}, "sites": [["Ag", "2a", 0, 0, 0], ["Ag", "4f", 0.25, 0.25, 0.5], ["Nb", "2d", 0, 0.5, 0.5], ["Cl", "4i", 0.1747, 0, 0.2102], ["F", "4i", 0.3912, 0, 0.7034], ["F", "8j", 0.063, 0.3084, 0.7347]]}}, "notes_on_the_results": {"notes": ["DFT reaches this structure both by itself and after a learned potential has taken the relaxation's first steps. No distortion of lower symmetry was looked for, except any that an order of spins or orbitals brings, so the crystal may be unstable against one.", "Through its 2 Cl and 4 F, Ag1 shares corners with 8 Ag (Ag–Cl/F–Ag 112 to 123°) and 4 Nb. Through its 2 Cl and 4 F, Ag2 shares edges with 2 Ag and 2 Nb, and corners with 4 Ag (Ag–Cl/F–Ag 112 to 123°). Through its 6 F, Nb shares edges with 4 Ag, and corners with 4 Ag.", "No moments survive from a start with parallel spins.", "The band gap is indirect, from the zone-boundary point k = (1, 0, −0.5) to Γ. The least direct gap lies at Γ. Here k is in the reciprocal axes of the conventional cell."]}, "run_times": {"relaxation_and_ground_state": ["The learned potential PET-MAD, first guess at the structure, which DFT may not use (12 atoms): 17 s on 4 vCPUs (AMD EPYC).", "r²SCAN single point, 2 runs (12 atoms, 48 k-points, spin-polarised): 26 to 27 s each on 4 vCPUs (Intel Xeon).", "r²SCAN relaxation, 3 runs (12 atoms): from 26 s (30 k-points, 7 steps) to 37 s (48 k-points, 9 steps) on 4 vCPUs (Intel Xeon), summing to 90 s.", "r²SCAN relaxation (12 atoms, 192 k-points, 2 steps): 9 s on 16 vCPUs (Intel Xeon).", "r²SCAN single point with band energies (12 atoms, 48 k-points, bands at 104 k-points): 11 s on 16 vCPUs (Intel Xeon).", "r²SCAN single point with band energies, 2 runs (12 atoms, 48 k-points): 25 s (bands at 20 k-points) and 26 s (bands at 21 k-points) on 4 vCPUs (Intel Xeon).", "Together these used 19 vCPU-minutes."]}}